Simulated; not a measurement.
{"formula": "Zn2Cr5(PO4)6", "space_group": "P-1", "property": "relaxed structure and formation energy", "method": {"name": "r²SCAN+U (U = 1 eV on Cr)", "program": "dft", "known_error": "On oxides and halides with a U in our tests, it missed measured formation enthalpies by 0.03 eV per atom and volumes by 1% on average. Its competing phases and elements may have used any of our builds. Put on one zero, their energies agreed within 0.13 meV per atom in nine of ten, but about one magnetic run in fifty ended in another state."}, "notes": ["The hull is built from a list of measured and predicted phases of these elements, in the same method. Most of those were relaxed by a learned potential and then loosely by DFT, which in a few left the potential's cell as it was.", "The energies of the metals with a U, and of O₂, F₂ and Cl₂, each have a shift that is fitted to measured formation enthalpies.", "A label such as Cr1 counts that element's sites, in the structure's order.", "The formation energy is relative to hcp Zn, Cr's fitted energy, black P (measured enthalpies usually start from red P or else from white P, which lies higher) and O₂'s fitted energy.", "Our list of phases has no other structure of this formula, so none was compared.", "The relaxed crystal is itself among the listed phases, one from the Materials Project.", "Its gap is called direct or indirect in the zone of the magnetic cell, which is twice as large as the crystal's primitive cell and folds its bands.", "In our tests on oxides, the gap in r²SCAN with a U missed measured ones by 0.5 eV on average, and was about as often too wide as too narrow.", "r²SCAN+U can choose the wrong magnetic order, or give one to a crystal that really has none."], "caution": "Some of these results are doubtful; see the notes after them.", "structure": {"cell": {"a": 6.3, "b": 7.856, "c": 9.326, "alpha": 105.62, "beta": 107.24, "gamma": 101.9}, "sites": [["Zn", "2i", 0.2944, 0.8082, 0.3012], ["Cr", "1a", 0, 0, 0], ["Cr", "2i", 0.0433, 0.7119, 0.522], ["Cr", "2i", 0.3793, 0.4555, 0.1066], ["P", "2i", 0.0986, 0.5993, 0.8348], ["P", "2i", 0.2216, 0.1486, 0.762], ["P", "2i", 0.4007, 0.2356, 0.3702], ["O", "2i", 0.0157, 0.1926, 0.6552], ["O", "2i", 0.0769, 0.5513, 0.6568], ["O", "2i", 0.1273, 0.7977, 0.9172], ["O", "2i", 0.1184, 0.5294, 0.1579], ["O", "2i", 0.2029, 0.9473, 0.6959], ["O", "2i", 0.2161, 0.1987, 0.9346], ["O", "2i", 0.2542, 0.2946, 0.4655], ["O", "2i", 0.2889, 0.0319, 0.2554], ["O", "2i", 0.316, 0.5453, 0.92], ["O", "2i", 0.3581, 0.7419, 0.502], ["O", "2i", 0.4424, 0.3567, 0.2729], ["O", "2i", 0.4547, 0.2711, 0.7684]], "relaxed_in": "r²SCAN+U (U = 1 eV on Cr)", "before_relaxation": {"source": "a calculated one from the Materials Project", "space_group": "P-1", "cell": {"a": 6.385, "b": 7.982, "c": 9.437, "alpha": 105.41, "beta": 108.09, "gamma": 101.33}, "sites": [["Zn", "2i", 0.2917, 0.8153, 0.2952], ["Cr", "1a", 0, 0, 0], ["Cr", "2i", 0.0491, 0.7167, 0.5236], ["Cr", "2i", 0.3806, 0.4571, 0.1093], ["P", "2i", 0.0938, 0.5946, 0.8332], ["P", "2i", 0.2254, 0.1479, 0.7652], ["P", "2i", 0.3952, 0.2346, 0.3691], ["O", "2i", 0.0141, 0.1876, 0.6564], ["O", "2i", 0.071, 0.5483, 0.6556], ["O", "2i", 0.119, 0.7904, 0.916], ["O", "2i", 0.1196, 0.5345, 0.1597], ["O", "2i", 0.2082, 0.948, 0.7034], ["O", "2i", 0.2246, 0.2014, 0.9378], ["O", "2i", 0.2494, 0.2861, 0.4648], ["O", "2i", 0.2779, 0.0371, 0.2432], ["O", "2i", 0.3145, 0.5429, 0.9187], ["O", "2i", 0.3677, 0.758, 0.5056], ["O", "2i", 0.4468, 0.3669, 0.2844], ["O", "2i", 0.4554, 0.2665, 0.7687]]}}, "values": {"formation_energy_eV_per_atom": -2.398, "energy_above_hull_meV_per_atom": 0, "band_gap_eV": 0.78, "gap_is_direct": true, "least_direct_gap_eV": 0.78, "density_g_per_cm3": 3.95, "volume_Å3_per_atom": 10.91, "magnetic_order": "antiferromagnetic", "kind_of_order_is_decided_in_this_method": true, "net_moment_μB_per_formula_unit": 0.0, "dimensions_of_bonding": 3, "is_polar": false, "nearest_neighbours_Å": {"P–O": 1.49, "Cr–O": 1.89, "Zn–O": 1.92}, "neighbours": {"Zn": "5 O at 1.92 to 2.11 Å [distorted ZnO₅ trigonal bipyramid]", "Cr1": "6 O (2 at 2.00, 2 at 2.19 and 2 at 2.44 Å) [CrO₆ octahedron, uneven bonds, angles 81 to 99°]", "Cr2 and Cr3": "6 O at 1.89 to 2.09 Å [CrO₆ octahedron, angles 79 to 103°]", "P1, P2 and P3": "4 O at 1.49 to 1.57 Å", "O1, O4, O10 and O12": "1 P at 1.55 to 1.57 Å, 1 Cr at 1.96 to 2.02 Å and 1 Zn at 2.03 to 2.11 Å", "O2, O6 and O9": "1 P at 1.56 to 1.57 Å and 2 Cr at 2.01 to 2.19 Å", "O3, O5, O7 and O11": "1 P at 1.49 to 1.52 Å and 1 Cr at 1.89 to 2.00 Å (P–O–Cr 147 to 159°)", "O8": "1 P at 1.54 Å, 1 Zn at 1.92 Å (P–O–Zn 129°) and 1 Cr at 2.44 Å"}, "shortest_distances_of_other_pairs_Å": {"Cr–Cr": 2.98, "Zn–Cr": 3.1, "Zn–Zn": 3.82}, "lowest_mixture_of_other_formulas": [{"formula": "CrPO4", "space_group": "Imma", "share_of_atoms": 0.757, "formation_energy_eV_per_atom": -2.47, "structure_is_from": "the Materials Project"}, {"formula": "Zn3(PO4)2", "space_group": "C2/c", "share_of_atoms": 0.205, "formation_energy_eV_per_atom": -2.224, "structure_is_from": "the Materials Project"}, {"formula": "ZnCr2O4", "space_group": "Fd-3m", "share_of_atoms": 0.032, "formation_energy_eV_per_atom": -2.261, "structure_is_from": "the Materials Project"}, {"formula": "ZnP2", "space_group": "P4_32_12", "share_of_atoms": 0.007, "formation_energy_eV_per_atom": -0.331, "structure_is_from": "the Materials Project"}], "energy_above_that_mixture_meV_per_atom": 0}, "notes_on_the_results": {"notes": ["DFT reaches this structure both by itself and after a learned potential has taken the relaxation's first steps. No distortion of lower symmetry was looked for, except any that an order of spins or orbitals brings, so the crystal may be unstable against one.", "Through its 5 O, Zn shares edges with 2 Cr, and corners with 1 Cr and 5 P. Through its 6 O, Cr1 shares corners with 2 Zn, 2 Cr (Cr–O–Cr 115°) and 6 P. Through its 6 O, Cr2 shares edges with 1 Zn and 1 Cr, and corners with 6 P. Through its 6 O, Cr3 shares edges with 1 Zn and 1 Cr, and corners with 1 Cr (Cr–O–Cr 115°) and 6 P. Through its 4 O, P1 shares corners with 1 Zn and 6 Cr. Through its 4 O, P2 shares corners with 2 Zn and 5 Cr. Through its 4 O, P3 shares corners with 2 Zn and 4 Cr.", "Occupations of the d shells' natural orbitals, out of 1 for each spin, with U = 1 eV on Cr: Cr1, majority 0.99, 0.98 × 2, 0.97, 0.18 and minority 0.14, 0.07, 0.05, 0.04, 0.02; Cr2, majority 0.98 × 3, 0.28, 0.26 and minority 0.23, 0.21, 0.10, 0.08 × 2; Cr3, majority 0.98 × 3, 0.28, 0.27 and minority 0.22, 0.21, 0.10, 0.09, 0.07.", "The electrons with a U may settle in several states, and this is the lowest that a search found in this cell."]}, "run_times": {"relaxation_and_ground_state": ["The learned potential PET-OMat, first guess at the structure, which DFT may not use (37 atoms): 14 s on 4 vCPUs (AMD EPYC).", "r²SCAN+U single point, 4 runs (37 atoms, spin-polarised): from 3 s (36 k-points) to 5 s (96 k-points) on one H100 GPU, summing to 15 s.", "r²SCAN+U single point, 2 runs (37 atoms, 96 k-points, spin-polarised): 6.4 to 7.5 min each on 4 vCPUs (AMD EPYC).", "r²SCAN+U single point (37 atoms, 36 k-points, spin-polarised): 30 s on 16 vCPUs (Intel Xeon).", "r²SCAN+U search for the lowest filling of the orbitals, 2 runs (37 atoms, 8 k-points, spin-polarised, light settings): 1.7 to 2.5 min each on 4 vCPUs (AMD EPYC).", "r²SCAN+U search for the lowest filling of the orbitals (74 atoms, 4 k-points, spin-polarised, light settings): 30 s on 16 vCPUs (AMD EPYC).", "r²SCAN+U relaxation, 2 runs (37 atoms, spin-polarised): 76 s (36 k-points, 7 steps) and 3.1 min (96 k-points, 10 steps) on 16 vCPUs.", "r²SCAN+U single point, 47 runs (spin-polarised): from 17 s (74 atoms, 8 k-points, light settings) to 90 s (74 atoms, 48 k-points) on 16 vCPUs (AMD EPYC), summing to 33 min.", "r²SCAN+U relaxation, 3 runs (spin-polarised): from 1.7 min (37 atoms, 60 k-points, 5 steps) to 2.4 min (74 atoms, 24 k-points, 7 steps) on 16 vCPUs (AMD EPYC), summing to 5.9 min.", "r²SCAN+U single point with band energies, 2 runs (74 atoms, 48 k-points, spin-polarised): 1.9 min (bands at 29 k-points) and 4.6 min (bands at 130 k-points) on 16 vCPUs (AMD EPYC).", "Together these used 15 vCPU-hours and 15 s of an H100."]}}